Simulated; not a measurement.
{"formula": "ZrNi4Ag", "space_group": "F-43m", "property": "Bader charges", "method": {"name": "r²SCAN, with Bader's analysis of the density", "program": "our DFT code", "known_error": "In our tests on over 100 crystals, our DFT code's and VASP's mean charges of an element differed by 0.01 e in the median, and by about 0.3 e at most, in perchlorates, where our DFT code's match a calculation with all the electrons."}, "notes": ["A Bader charge is not an oxidation state: in a salt it's usually smaller, and in an alloy it also counts how the atoms share the space.", "Our own script averages the atoms' charges, and gives any maximum of the density on a bond between two like atoms of a non-metal or metalloid to those atoms.", "Electrons between the atoms, as in an electride, count as an atom's unless the density has a maximum there."], "caution": "The crystal's structure or ground state is in some doubt; see the notes after the results.", "structure": {"cell": {"a": 6.781}, "sites": [["Zr", "4a", 0, 0, 0], ["Ni", "16e", 0.6243, 0.6243, 0.6243], ["Ag", "4c", 0.25, 0.25, 0.25]], "relaxed_in": "r²SCAN", "starting_structure": "a calculated one, made by putting other elements into a structure from the Materials Project or the Crystallography Open Database and relaxing it with the learned potential PET-OMat"}, "values": {"mean_charges_e": {"Zr": 1.71, "Ni": -0.35, "Ag": -0.29}, "mean_basin_volumes_Å3": {"Zr": 12.8, "Ni": 12.2, "Ag": 16.4}}, "ground_state": {"method": "r²SCAN", "program": "our DFT code", "energy_above_hull_meV_per_atom": 0, "magnetic_order": "none", "kind_of_order_is_decided_in_this_method": false}, "notes_on_the_results": {"notes": ["The remaining notes are on the crystal's structure and ground state.", "The magnetic order is undecided, since the lowest states are too close to rank with confidence."]}, "run_times": {"this_property": ["Our DFT code, r²SCAN single point with Bader charges (6 atoms, 11×11×11 k-mesh): 16 s on 4 vCPUs (AMD EPYC)."]}}